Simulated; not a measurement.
{"formula": "TeO2", "space_group": "P2_12_12_1", "property": "point defect", "of": {"defect": "Fe on Te's site"}, "method": {"name": "DD-RSH-CAM supercell at one k-point, with the atoms held where r²SCAN left them after a search in PBEsol, and corrected for its size", "program": "VASP 6.6.1, with our DFT code for the band gap and the permittivities, and pydefect 0.10.1 for the correction", "known_error": "Only four levels of V to Ni in semiconductors were checked, which were 0.5 eV from measured ones on average and up to 1.2."}, "notes": ["Charges from +2 to −4 were calculated, in a supercell of 48 atoms whose images lie 9.8 Å apart. There, at one mean-value k-point, away from Γ, VASP relaxed 34 defect structures with PBEsol, and then, with r²SCAN, the best at each charge that the defect held. A relaxation stops, often at its first step in the second functional, once it is predicted to gain under 4 meV more in the first or 8 meV in the second, and that gain is counted. One that runs out of steps may have up to 50 meV left. The size correction (after Kumagai and Oba) uses a static permittivity of 11 to 22 by axis.", "VASP then ran DD-RSH-CAM on seven of the defect's structures and on the perfect cell, with the atoms held. Those are the states that were stable in r²SCAN or might become so, and the hybrid hasn't tested any other charge. The valence-band top is the perfect cell's highest level, moved by r²SCAN's step from its k-point to the true top, and the gap of 5.2 eV is DD-RSH-CAM's by our DFT code. These values leave out spin–orbit coupling, which narrows the ground state's gap by 0.13 eV. DD-RSH-CAM's share of exact exchange falls from 100% at short range to 22% at long range, which is the inverse of the crystal's electronic permittivity, and is half way between at 0.4 Å.", "Only the nearest neighbours are listed, so longer bonds may be left out.", "The remaining notes are on the crystal's structure and ground state.", "The gap in r²SCAN is typically 20 to 30% too narrow, by our tests.", "With spin–orbit coupling a gap in r²SCAN is usually too narrow, so it needn't be nearer the real one than the gap without."], "caution": "Some of these results are doubtful; see the notes after them.", "structure": {"cell": {"a": 4.433, "b": 4.882, "c": 8.785}, "sites": [["Te", "4a", 0.1184, 0.0321, 0.3975], ["O", "4a", 0.1712, 0.2464, 0.2246], ["O", "4a", 0.2252, 0.3572, 0.5397]], "relaxed_in": "r²SCAN", "starting_structure": "a measured one from the Crystallography Open Database"}, "values": {"host_band_gap_eV": 5.17, "stable_charges": [1, 0, -1, -2, -4], "transition_levels": [{"charges": "+1/0", "above_valence_band_eV": 0.07, "below_conduction_band_eV": 5.1}, {"charges": "0/-1", "above_valence_band_eV": 0.26, "below_conduction_band_eV": 4.91}, {"charges": "-1/-2", "above_valence_band_eV": 3.74, "below_conduction_band_eV": 1.44}, {"charges": "-2/-4", "above_valence_band_eV": 4.63, "below_conduction_band_eV": 0.55}]}, "ground_state": {"method": "r²SCAN", "program": "our DFT code", "energy_above_hull_meV_per_atom": 0, "magnetic_order": "none"}, "notes_on_the_results": {"notes": ["As the Fermi level rises through the gap, the defect's charge goes from +1 to 0, then −1, then −2, then −4. (+1/0) lies 0.07 eV above the valence-band top and 5.10 eV below the conduction-band bottom. (0/−1) lies 0.26 eV above the valence-band top and 4.91 eV below the conduction-band bottom. (−1/−2) lies 3.74 eV above the valence-band top and 1.44 eV below the conduction-band bottom. (−2/−4) lies 4.63 eV above the valence-band top and 0.55 eV below the conduction-band bottom. It takes more than one electron at once (negative U), and there the charge −3 lies 0.70 eV higher.", "Counting from the valence-band top, the study from r²SCAN's energies, in HSE06's gap of 4.2 eV, has (+2/+1) at 0.18 eV; (+1/0) at 0.89 eV; (0/−1) at 1.16 eV; (−1/−2) at 2.92 eV; (−2/−4) at 3.80 eV. That puts (+2/+1) 4.06 eV, (+1/0) 3.35 eV, (0/−1) 3.09 eV, (−1/−2) 1.33 eV and (−2/−4) 0.44 eV below HSE06's conduction-band bottom.", "At a charge of −2, with four unpaired electrons and 96% of the atoms' spin on one Fe, it has 4 O at 1.90 to 2.04 Å, where Te had 4 O at 1.86 to 2.18 Å, and lies 0.6 Å off the site. At a charge of −1, with five unpaired electrons and 90% of the atoms' spin on one Fe, it has 4 O at 1.82 to 1.94 Å, where Te had 4 O at 1.86 to 2.18 Å, and lies 0.4 Å off the site. At a charge of −4, with four unpaired electrons and 95% of the atoms' spin on one Fe, it has 4 O at 2.04 to 2.09 Å, where Te had 4 O at 1.86 to 2.18 Å, and lies 0.6 Å off the site, and one O atom has moved 1.1 Å off its site. At a charge of 0, with four unpaired electrons and 80% of the atoms' spin on one Fe, it has 4 O at 1.71 to 1.84 Å, where Te had 4 O at 1.86 to 2.18 Å, and lies 0.5 Å off the site. At a charge of +1, with three unpaired electrons and 77% of the atoms' spin on one Fe, it has 4 O at 1.64 to 1.81 Å, where Te had 4 O at 1.86 to 2.18 Å, and lies 0.4 Å off the site, and one O atom has moved 0.9 Å towards the defect's site.", "In DD-RSH-CAM some of the charge is in a band at a charge of +2, so that state is left out.", "At a charge of 0, DD-RSH-CAM leaves a force of 5.4 eV/Å, net of any in the perfect cell, on an atom, so that state might gain up to some tenths of an eV by relaxing.", "At a charge of +2 at least one starting structure didn't settle, or rearranged the whole cell, and is left out. Where Fe has a partly filled d or f shell, its levels are less sure, since its structures and spins are r²SCAN's, and a hybrid too can misplace such a shell.", "The charge 0 is stable by only 0.10 eV, which is within this method's error, so it may not be stable at all. The level (+1/0) lies so near the valence-band top that the charge +1 may not be stable. In the study in r²SCAN, the last electron at a charge of −4 is bound hardly more deeply, if at all, than one that traps itself in the perfect crystal, which gains 0.62 eV with its self-interaction avoided. So it may belong or pass to the host, and that charge may not be stable. In our tests on nine oxides of Zn, Cd or main-group metals, DD-RSH-CAM's gap was always wider than the measured one, by 0.7 eV on average. So this gap may be too wide, and levels may lie nearer one edge or both than is given."]}, "run_times": {"this_property": ["Our DFT code, r²SCAN DFPT permittivity and Born charges with their ground state (12 atoms, 48 k-points, further k-points of its own for the field's response): 16 s on 16 vCPUs (AMD EPYC).", "Our DFT code, RPA@r²SCAN dielectric matrix at one q-point with its ground state (12 atoms, 4 k-points, 793 empty bands, 150 eV screening cutoff): 25 s on 16 vCPUs (AMD EPYC).", "Our DFT code, DD-RSH-CAM single point (12 atoms, 32 k-points): 30 s on 16 vCPUs (AMD EPYC).", "Our DFT code, DD-RSH-CAM's screened stand-in single point with band energies (12 atoms, 32 k-points, bands at 4 k-points): 52 s on 16 vCPUs (AMD EPYC).", "Our DFT code, r²SCAN single point (12 atoms, 48 k-points): 8 s on 4 vCPUs (AMD EPYC).", "Our DFT code, HSE06 single point with band energies (12 atoms, 32 k-points, bands at 4 k-points): 43 s on 16 vCPUs (AMD EPYC).", "Our DFT code, r²SCAN single point with band energies (12 atoms, 108 k-points, bands at 4 k-points): 9 s on 4 vCPUs (AMD EPYC).", "Our DFT code, r²SCAN DFPT Γ-point phonons, permittivity and Born charges with their ground state (12 atoms, 48 k-points, further k-points of its own for the field's response): 21 s on 16 vCPUs (AMD EPYC).", "pydefect, finite-size charge corrections, 42 runs: 2 to 3 s each on 4 vCPUs, summing to 88 s.", "Its runs, timed or not, include those on the perfect crystal, and the semilocal search for the defect's structures."]}}